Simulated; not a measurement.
{"material": "amorphous Ca₀.₆Ti₀.₄O₁.₄ on 4H-SiC", "family": "amorphous insulators on GaN and silicon carbide", "design": {"channel": "4H-SiC", "host": "Ca", "guest": "Ti", "share": 0.4, "nitrogen": 0}, "what": "one periodic stack of amorphous Ca₀.₆Ti₀.₄O₁.₄ and 4H-SiC(0001), with two interfaces", "formula": "Ca25Ti17C120H24O71Si120", "method": "Quenched from the melt with the learned potential PET-MAD, and partly relaxed in r²SCAN with the channel's inner planes held. The barriers use this stack's line-up, HSE06 edges for the channel, and dielectric-dependent PBE0 edges for the vibrating glass. The channel is two mirrored halves, whose backs are capped with hydrogen and face each other across a gap.", "check_against_measurements": {"summary": "Barriers for holes were compared with 18 photoemission values from three groups, mostly of simple oxides on GaN. A change of insulator within one group's values was 0.63 eV off, against 1.03 eV for predicting no change, but among the metal oxides alone it was hardly better than predicting no change. Barriers for electrons failed the same check (1.6 eV off, no better than no change), and oxynitrides, the interface's own dipole and the other properties are unchecked.", "properties": {"barrier for holes": {"bar": "missed, with an error in a change of 0.63 eV, where 0.5 was allowed and predicting no change gives 1.03", "least_change_taken_as_resolved": "0.65 eV"}}, "failed": {"barrier for electrons": "an error in a change of 1.63 eV, against a bar of 0.50 and 1.60 for predicting no change"}}, "known_limit": "Against 12 measured cases on GaN and SiC, ten of this method's conduction edges were within about 0.8 eV, as often high as low. MgO's was about 3 eV too low, and that of an oxide of Al and Ti 1.5 eV too high. So a change in the barrier for electrons between insulators was no better than predicting none.", "caveats": ["By our own rule, a cell is partly crystallised if its cations' strongest Bragg peak is over half a perfect crystal's. Glassy ones have 0.15 to 0.4 of it, and some lie between.", "The hybrid's gaps of these glasses can miss those of real films by about 2 eV either way. Silica's is 9.9 eV against a measured 8.9 (Afanas'ev and Stesmans, 2000), and MgO's barriers on GaN are 2.3 eV for holes and 0.1 for electrons, against a measured 1.2 and 2.8 (Supardan and colleagues, 2019)."], "quench_ps": 13.8, "partly_crystallised": false, "strongest_bragg_peak_of_the_cations": 0.183, "barriers_ev": {"electrons": -0.158, "holes": 2.979}, "r2scan_gap_at_one_k_point_ev": 1.491, "largest_force_left_ev_angstrom": 0.089, "structure_from_learned_potential": {"lattice_angstrom": [[9.228, 5.328, 0.0], [-9.228, 5.328, 0.0], [0.0, 0.0, 47.191]], "sites_fractional": [["Si", 0.0017, 0.502, 0.5827], ["Si", 0.1702, 0.8397, 0.5816], ["Si", 0.0007, 0.0105, 0.5823], ["Si", 0.1735, 0.3399, 0.5814], ["Si", 0.3344, 0.6696, 0.5808], ["Si", 0.3336, 0.1674, 0.5818], ["Si", 0.5016, 0.506, 0.5801], ["Si", 0.6692, 0.8344, 0.5795], ["Si", 0.5052, 0.0009, 0.5809], ["Si", 0.6674, 0.3348, 0.5822], ["Si", 0.835, 0.6722, 0.5822], ["Si", 0.8352, 0.1712, 0.5812], ["C", 0.1671, 0.6699, 0.5684], ["C", 0.337, 0.0027, 0.5678], ["C", 0.1698, 0.172, 0.568], ["C", 0.3358, 0.5048, 0.567], ["C", 0.501, 0.8332, 0.5671], ["C", 0.5007, 0.3367, 0.5684], ["C", 0.6695, 0.668, 0.567], ["C", 0.8335, 0.0038, 0.5671], ["C", 0.6685, 0.1702, 0.5675], ["C", 0.8356, 0.5038, 0.569], ["C", 0.0018, 0.8393, 0.5689], ["C", 0.0044, 0.3377, 0.5683], ["Si", 0.1664, 0.6671, 0.5279], ["Si", 0.3338, 0.0005, 0.5278], ["Si", 0.167, 0.1675, 0.5279], ["Si", 0.3335, 0.5006, 0.5272], ["Si", 0.4999, 0.8332, 0.5273], ["Si", 0.5, 0.3337, 0.5279], ["Si", 0.6674, 0.6666, 0.5272], ["Si", 0.8335, 0.0008, 0.5275], ["Si", 0.6669, 0.1674, 0.5277], ["Si", 0.8338, 0.5007, 0.5283], ["Si", 0.0001, 0.8344, 0.5282], ["Si", 0.0008, 0.3341, 0.528], ["C", 0.1667, 0.5, 0.5141], ["C", 0.3333, 0.8333, 0.5141], ["C", 0.1667, 1.0, 0.5141], ["C", 0.3333, 0.3333, 0.5141], ["C", 0.5, 0.6667, 0.5141], ["C", 0.5, 0.1667, 0.5141], ["C", 0.6667, 0.5, 0.5141], ["C", 0.8333, 0.8333, 0.5141], ["C", 0.6667, 1.0, 0.5141], ["C", 0.8333, 0.3333, 0.5141], ["C", 0.0, 0.6667, 0.5141], ["C", 0.0, 0.1667, 0.5141], ["Si", 0.1667, 0.5, 0.474], ["Si", 0.3333, 0.8333, 0.474], ["Si", 0.1667, 1.0, 0.474], ["Si", 0.3333, 0.3333, 0.474], ["Si", 0.5, 0.6667, 0.474], ["Si", 0.5, 0.1667, 0.474], ["Si", 0.6667, 0.5, 0.474], ["Si", 0.8333, 0.8333, 0.474], ["Si", 0.6667, 1.0, 0.474], ["Si", 0.8333, 0.3333, 0.474], ["Si", 0.0, 0.6667, 0.474], ["Si", 0.0, 0.1667, 0.474], ["C", 0.1667, 0.6667, 0.4606], ["C", 0.3333, 0.0, 0.4606], ["C", 0.1667, 0.1667, 0.4606], ["C", 0.3333, 0.5, 0.4606], ["C", 0.5, 0.8333, 0.4606], ["C", 0.5, 0.3333, 0.4606], ["C", 0.6667, 0.6667, 0.4606], ["C", 0.8333, 0.0, 0.4606], ["C", 0.6667, 0.1667, 0.4606], ["C", 0.8333, 0.5, 0.4606], ["C", 0.0, 0.8333, 0.4606], ["C", 0.0, 0.3333, 0.4606], ["Si", 0.1667, 0.6667, 0.4206], ["Si", 0.3333, 0.0, 0.4206], ["Si", 0.1667, 0.1667, 0.4206], ["Si", 0.3333, 0.5, 0.4206], ["Si", 0.5, 0.8333, 0.4206], ["Si", 0.5, 0.3333, 0.4206], ["Si", 0.6667, 0.6667, 0.4206], ["Si", 0.8333, 0.0, 0.4206], ["Si", 0.6667, 0.1667, 0.4206], ["Si", 0.8333, 0.5, 0.4206], ["Si", 0.0, 0.8333, 0.4206], ["Si", 0.0, 0.3333, 0.4206], ["C", 1.0, 0.5, 0.4074], ["C", 0.1667, 0.8333, 0.4074], ["C", 0.0, 0.0, 0.4074], ["C", 0.1667, 0.3333, 0.4074], ["C", 0.3333, 0.6667, 0.4074], ["C", 0.3333, 0.1667, 0.4074], ["C", 0.5, 0.5, 0.4074], ["C", 0.6667, 0.8333, 0.4074], ["C", 0.5, 1.0, 0.4074], ["C", 0.6667, 0.3333, 0.4074], ["C", 0.8333, 0.6667, 0.4074], ["C", 0.8333, 0.1667, 0.4074], ["Si", 1.0, 0.5, 0.3673], ["Si", 0.1667, 0.8333, 0.3673], ["Si", 0.0, 0.0, 0.3673], ["Si", 0.1667, 0.3333, 0.3673], ["Si", 0.3333, 0.6667, 0.3673], ["Si", 0.3333, 0.1667, 0.3673], ["Si", 0.5, 0.5, 0.3673], ["Si", 0.6667, 0.8333, 0.3673], ["Si", 0.5, 1.0, 0.3673], ["Si", 0.6667, 0.3333, 0.3673], ["Si", 0.8333, 0.6667, 0.3673], ["Si", 0.8333, 0.1667, 0.3673], ["C", 0.1667, 0.6667, 0.3539], ["C", 0.3333, 0.0, 0.3539], ["C", 0.1667, 0.1667, 0.3539], ["C", 0.3333, 0.5, 0.3539], ["C", 0.5, 0.8333, 0.3539], ["C", 0.5, 0.3333, 0.3539], ["C", 0.6667, 0.6667, 0.3539], ["C", 0.8333, 0.0, 0.3539], ["C", 0.6667, 0.1667, 0.3539], ["C", 0.8333, 0.5, 0.3539], ["C", 0.0, 0.8333, 0.3539], ["C", 0.0, 0.3333, 0.3539], ["H", 0.1667, 0.6667, 0.3313], ["H", 0.3333, 0.0, 0.3313], ["H", 0.1667, 0.1667, 0.3313], ["H", 0.3333, 0.5, 0.3313], ["H", 0.5, 0.8333, 0.3313], ["H", 0.5, 0.3333, 0.3313], ["H", 0.6667, 0.6667, 0.3313], ["H", 0.8333, 0.0, 0.3313], ["H", 0.6667, 0.1667, 0.3313], ["H", 0.8333, 0.5, 0.3313], ["H", 0.0, 0.8333, 0.3313], ["H", 0.0, 0.3333, 0.3313], ["Si", 0.9971, 0.5044, 0.9985], ["Si", 0.1682, 0.8367, 0.9992], ["Si", 0.9951, 0.0026, 0.9984], ["Si", 0.1607, 0.3344, 0.999], ["Si", 0.3331, 0.6673, 0.9986], ["Si", 0.33, 0.1685, 0.0008], ["Si", 0.4973, 0.4999, 0.9992], ["Si", 0.664, 0.8339, 0.0003], ["Si", 0.4986, 0.0026, 0.0005], ["Si", 0.6667, 0.3331, 0.001], ["Si", 0.8302, 0.6661, 0.9986], ["Si", 0.8314, 0.1684, 0.0001], ["C", 0.1676, 0.6694, 0.0123], ["C", 0.3324, 0.0026, 0.0137], ["C", 0.1625, 0.1674, 0.0127], ["C", 0.3311, 0.5, 0.0126], ["C", 0.4977, 0.8343, 0.0129], ["C", 0.4985, 0.3347, 0.0129], ["C", 0.6636, 0.6666, 0.0128], ["C", 0.8309, 0.001, 0.0133], ["C", 0.6656, 0.1666, 0.014], ["C", 0.831, 0.5018, 0.0135], ["C", 0.9987, 0.8355, 0.0117], ["C", 0.9965, 0.3357, 0.013], ["Si", 0.1669, 0.667, 0.0527], ["Si", 0.333, 0.0002, 0.0535], ["Si", 0.1655, 0.1665, 0.053], ["Si", 0.3329, 0.5001, 0.0528], ["Si", 0.4993, 0.8332, 0.0531], ["Si", 0.4998, 0.3339, 0.0533], ["Si", 0.6661, 0.6664, 0.053], ["Si", 0.8333, 0.0003, 0.0532], ["Si", 0.6669, 0.1667, 0.0536], ["Si", 0.8333, 0.5005, 0.0531], ["Si", 0.9998, 0.8338, 0.0525], ["Si", 0.9993, 0.3339, 0.0529], ["C", 0.1667, 0.5, 0.0666], ["C", 0.3333, 0.8333, 0.0666], ["C", 0.1667, 1.0, 0.0666], ["C", 0.3333, 0.3333, 0.0666], ["C", 0.5, 0.6667, 0.0666], ["C", 0.5, 0.1667, 0.0666], ["C", 0.6667, 0.5, 0.0666], ["C", 0.8333, 0.8333, 0.0666], ["C", 0.6667, 1.0, 0.0666], ["C", 0.8333, 0.3333, 0.0666], ["C", 0.0, 0.6667, 0.0666], ["C", 0.0, 0.1667, 0.0666], ["Si", 0.1667, 0.5, 0.1067], ["Si", 0.3333, 0.8333, 0.1067], ["Si", 0.1667, 1.0, 0.1067], ["Si", 0.3333, 0.3333, 0.1067], ["Si", 0.5, 0.6667, 0.1067], ["Si", 0.5, 0.1667, 0.1067], ["Si", 0.6667, 0.5, 0.1067], ["Si", 0.8333, 0.8333, 0.1067], ["Si", 0.6667, 1.0, 0.1067], ["Si", 0.8333, 0.3333, 0.1067], ["Si", 0.0, 0.6667, 0.1067], ["Si", 0.0, 0.1667, 0.1067], ["C", 0.1667, 0.6667, 0.1201], ["C", 0.3333, 0.0, 0.1201], ["C", 0.1667, 0.1667, 0.1201], ["C", 0.3333, 0.5, 0.1201], ["C", 0.5, 0.8333, 0.1201], ["C", 0.5, 0.3333, 0.1201], ["C", 0.6667, 0.6667, 0.1201], ["C", 0.8333, 0.0, 0.1201], ["C", 0.6667, 0.1667, 0.1201], ["C", 0.8333, 0.5, 0.1201], ["C", 0.0, 0.8333, 0.1201], ["C", 0.0, 0.3333, 0.1201], ["Si", 0.1667, 0.6667, 0.1601], ["Si", 0.3333, 0.0, 0.1601], ["Si", 0.1667, 0.1667, 0.1601], ["Si", 0.3333, 0.5, 0.1601], ["Si", 0.5, 0.8333, 0.1601], ["Si", 0.5, 0.3333, 0.1601], ["Si", 0.6667, 0.6667, 0.1601], ["Si", 0.8333, 0.0, 0.1601], ["Si", 0.6667, 0.1667, 0.1601], ["Si", 0.8333, 0.5, 0.1601], ["Si", 0.0, 0.8333, 0.1601], ["Si", 0.0, 0.3333, 0.1601], ["C", 1.0, 0.5, 0.1733], ["C", 0.1667, 0.8333, 0.1733], ["C", 0.0, 0.0, 0.1733], ["C", 0.1667, 0.3333, 0.1733], ["C", 0.3333, 0.6667, 0.1733], ["C", 0.3333, 0.1667, 0.1733], ["C", 0.5, 0.5, 0.1733], ["C", 0.6667, 0.8333, 0.1733], ["C", 0.5, 1.0, 0.1733], ["C", 0.6667, 0.3333, 0.1733], ["C", 0.8333, 0.6667, 0.1733], ["C", 0.8333, 0.1667, 0.1733], ["Si", 1.0, 0.5, 0.2134], ["Si", 0.1667, 0.8333, 0.2134], ["Si", 0.0, 0.0, 0.2134], ["Si", 0.1667, 0.3333, 0.2134], ["Si", 0.3333, 0.6667, 0.2134], ["Si", 0.3333, 0.1667, 0.2134], ["Si", 0.5, 0.5, 0.2134], ["Si", 0.6667, 0.8333, 0.2134], ["Si", 0.5, 1.0, 0.2134], ["Si", 0.6667, 0.3333, 0.2134], ["Si", 0.8333, 0.6667, 0.2134], ["Si", 0.8333, 0.1667, 0.2134], ["C", 0.1667, 0.6667, 0.2268], ["C", 0.3333, 0.0, 0.2268], ["C", 0.1667, 0.1667, 0.2268], ["C", 0.3333, 0.5, 0.2268], ["C", 0.5, 0.8333, 0.2268], ["C", 0.5, 0.3333, 0.2268], ["C", 0.6667, 0.6667, 0.2268], ["C", 0.8333, 0.0, 0.2268], ["C", 0.6667, 0.1667, 0.2268], ["C", 0.8333, 0.5, 0.2268], ["C", 0.0, 0.8333, 0.2268], ["C", 0.0, 0.3333, 0.2268], ["H", 0.1667, 0.6667, 0.2495], ["H", 0.3333, 0.0, 0.2495], ["H", 0.1667, 0.1667, 0.2495], ["H", 0.3333, 0.5, 0.2495], ["H", 0.5, 0.8333, 0.2495], ["H", 0.5, 0.3333, 0.2495], ["H", 0.6667, 0.6667, 0.2495], ["H", 0.8333, 0.0, 0.2495], ["H", 0.6667, 0.1667, 0.2495], ["H", 0.8333, 0.5, 0.2495], ["H", 0.0, 0.8333, 0.2495], ["H", 0.0, 0.3333, 0.2495], ["Ti", 0.6524, 0.1729, 0.9403], ["Ti", 0.8735, 0.4533, 0.8243], ["O", 0.6637, 0.3352, 0.6166], ["O", 0.8181, 0.2993, 0.677], ["Ti", 0.9695, 0.82, 0.8277], ["O", 0.4976, 0.5224, 0.6157], ["O", 0.0747, 0.936, 0.7233], ["O", 0.2009, 0.5172, 0.6682], ["Ca", 0.0359, 0.4041, 0.9325], ["Ca", 0.1628, 0.6781, 0.6447], ["Ti", 0.5833, 0.9007, 0.833], ["O", 0.2776, 0.7845, 0.71], ["Ti", 0.209, 0.6373, 0.739], ["Ca", 0.6331, 0.5624, 0.8153], ["Ca", 0.9108, 0.2149, 0.7272], ["O", 0.3889, 0.1554, 0.7651], ["O", 0.9147, 0.8936, 0.8564], ["O", 0.618, 0.6443, 0.8566], ["Ti", 0.2248, 0.4202, 0.7008], ["O", 0.9638, 0.2248, 0.8947], ["O", 0.6705, 0.5494, 0.6639], ["O", 0.6649, 0.8374, 0.9651], ["O", 0.8212, 0.6522, 0.8998], ["O", 0.7824, 0.3184, 0.9153], ["Ca", 0.387, 0.028, 0.6439], ["O", 0.1533, 0.8869, 0.8183], ["O", 0.4943, 0.1486, 0.9214], ["O", 0.5698, 0.6719, 0.9113], ["O", 0.2004, 0.0112, 0.9182], ["O", 0.4965, 0.0148, 0.9658], ["Ti", 0.7925, 0.9801, 0.9418], ["O", 0.4282, 0.459, 0.7859], ["Ca", 0.3724, 0.5406, 0.8691], ["O", 0.003, 0.5008, 0.6178], ["O", 0.9228, 0.8693, 0.7924], ["O", 0.8861, 0.1294, 0.8027], ["O", 0.8386, 0.1775, 0.6154], ["O", 0.4962, 0.4974, 0.9635], ["O", 0.9947, 0.5145, 0.965], ["Ca", 0.4739, 0.7968, 0.6935], ["O", 0.9902, 0.6807, 0.679], ["Ti", 0.1175, 0.8083, 0.7039], ["Ca", 0.1626, 0.3854, 0.8016], ["Ca", 0.2653, 0.7583, 0.814], ["O", 0.304, 0.6766, 0.7717], ["O", 0.8653, 0.6225, 0.8317], ["O", 0.5742, 0.0251, 0.6812], ["Ti", 0.3421, 0.5212, 0.6405], ["O", 0.516, 0.9893, 0.615], ["O", 0.3273, 0.6588, 0.6161], ["Ti", 0.43, 0.5897, 0.9384], ["Ti", 0.7912, 0.1962, 0.8853], ["O", 0.8287, 0.3274, 0.8542], ["O", 0.6942, 0.6228, 0.7376], ["Ca", 0.9886, 0.8167, 0.9337], ["O", 0.0501, 0.5186, 0.811], ["O", 0.7151, 0.0324, 0.8597], ["O", 0.343, 0.3903, 0.6703], ["Ca", 0.241, 0.1473, 0.6968], ["Ti", 0.6476, 0.2079, 0.6955], ["Ca", 0.0146, 0.8811, 0.6433], ["Ca", 0.8222, 0.511, 0.7501], ["O", 0.323, 0.1666, 0.9655], ["O", 0.5096, 0.9799, 0.8102], ["O", 0.0728, 0.2342, 0.6937], ["O", 0.8503, 0.9115, 0.9133], ["O", 0.2082, 0.9472, 0.6751], ["Ti", 0.3381, 0.294, 0.7634], ["Ca", 0.1791, 0.2053, 0.9317], ["O", 0.3262, 0.3382, 0.7259], ["O", 0.5068, 0.2498, 0.6854], ["O", 0.1852, 0.8572, 0.9645], ["O", 0.8275, 0.68, 0.6177], ["O", 0.7367, 0.3998, 0.795], ["O", 0.198, 0.365, 0.6165], ["Ca", 0.5141, 0.6678, 0.7615], ["O", 0.1553, 0.1945, 0.7743], ["O", 0.0601, 0.6824, 0.7423], ["O", 0.0001, 0.0308, 0.6161], ["O", 0.8236, 0.662, 0.9645], ["Ca", 0.0068, 0.2935, 0.6468], ["O", 0.8196, 0.1579, 0.9647], ["Ti", 0.7445, 0.7483, 0.8854], ["O", 0.3784, 0.6029, 0.7202], ["Ca", 0.6909, 0.4861, 0.9338], ["O", 0.9783, 0.0086, 0.9631], ["O", 0.7868, 0.9751, 0.7465], ["O", 0.6644, 0.3193, 0.9665], ["Ca", 0.9937, 0.1446, 0.8506], ["O", 0.2038, 0.3513, 0.8441], ["Ca", 0.5403, 0.4852, 0.7028], ["Ti", 0.8189, 0.9639, 0.7848], ["O", 0.1019, 0.4407, 0.7303], ["O", 0.2846, 0.4627, 0.916], ["Ca", 0.1482, 0.9686, 0.7711], ["O", 0.4179, 0.753, 0.8462], ["O", 0.691, 0.0446, 0.9186], ["O", 0.1503, 0.3312, 0.965], ["O", 0.6482, 0.8184, 0.8017], ["Ca", 0.4937, 0.3443, 0.6413], ["Ca", 0.8355, 0.8353, 0.7156], ["Ca", 0.8281, 0.4863, 0.6476], ["O", 0.3505, 0.666, 0.9638], ["Ca", 0.5937, 0.1664, 0.7795], ["O", 0.6717, 0.8224, 0.6139], ["Ca", 0.6934, 0.9991, 0.6418], ["Ti", 0.6802, 0.7006, 0.6436], ["O", 0.7942, 0.8516, 0.6674], ["Ti", 0.3296, 0.0266, 0.943], ["O", 0.3343, 0.1619, 0.6162], ["O", 0.504, 0.6793, 0.659], ["O", 0.7111, 0.2536, 0.7335], ["O", 0.1767, 0.8471, 0.6165]]}, "structure_after_r2scan": {"lattice_angstrom": [[9.228, 5.328, 0.0], [-9.228, 5.328, 0.0], [0.0, 0.0, 47.191]], "sites_fractional": [["Si", 0.001, 0.5005, 0.5822], ["Si", 0.1704, 0.8359, 0.5815], ["Si", 0.0019, 0.0084, 0.5824], ["Si", 0.1745, 0.3382, 0.5802], ["Si", 0.3346, 0.6672, 0.5802], ["Si", 0.3328, 0.1642, 0.5816], ["Si", 0.5021, 0.5037, 0.5797], ["Si", 0.6699, 0.8322, 0.5801], ["Si", 0.5058, 0.9995, 0.5805], ["Si", 0.6678, 0.3323, 0.5816], ["Si", 0.8342, 0.6685, 0.582], ["Si", 0.8353, 0.1689, 0.5814], ["C", 0.1676, 0.6677, 0.5682], ["C", 0.3369, 0.0003, 0.5678], ["C", 0.1694, 0.1691, 0.5678], ["C", 0.337, 0.5036, 0.5666], ["C", 0.502, 0.8317, 0.5674], ["C", 0.5002, 0.3341, 0.5684], ["C", 0.6696, 0.6665, 0.5671], ["C", 0.8343, 0.0017, 0.5676], ["C", 0.6693, 0.1683, 0.5674], ["C", 0.8349, 0.5017, 0.5686], ["C", 0.002, 0.8373, 0.5694], ["C", 0.0041, 0.3355, 0.5684], ["Si", 0.1666, 0.6668, 0.5278], ["Si", 0.3339, 0.0, 0.5277], ["Si", 0.1669, 0.1668, 0.5277], ["Si", 0.3339, 0.5006, 0.5269], ["Si", 0.5002, 0.8329, 0.5273], ["Si", 0.4998, 0.3332, 0.5278], ["Si", 0.6674, 0.6664, 0.5272], ["Si", 0.8335, 0.0004, 0.5277], ["Si", 0.6671, 0.1669, 0.5276], ["Si", 0.8336, 0.5004, 0.528], ["Si", 0.0002, 0.8341, 0.5283], ["Si", 0.0005, 0.3336, 0.5279], ["C", 0.1667, 0.5, 0.5141], ["C", 0.3333, 0.8333, 0.5141], ["C", 0.1667, 1.0, 0.5141], ["C", 0.3333, 0.3333, 0.5141], ["C", 0.5, 0.6667, 0.5141], ["C", 0.5, 0.1667, 0.5141], ["C", 0.6667, 0.5, 0.5141], ["C", 0.8333, 0.8333, 0.5141], ["C", 0.6667, 1.0, 0.5141], ["C", 0.8333, 0.3333, 0.5141], ["C", 0.0, 0.6667, 0.5141], ["C", 0.0, 0.1667, 0.5141], ["Si", 0.1667, 0.5, 0.474], ["Si", 0.3333, 0.8333, 0.474], ["Si", 0.1667, 1.0, 0.474], ["Si", 0.3333, 0.3333, 0.474], ["Si", 0.5, 0.6667, 0.474], ["Si", 0.5, 0.1667, 0.474], ["Si", 0.6667, 0.5, 0.474], ["Si", 0.8333, 0.8333, 0.474], ["Si", 0.6667, 1.0, 0.474], ["Si", 0.8333, 0.3333, 0.474], ["Si", 0.0, 0.6667, 0.474], ["Si", 0.0, 0.1667, 0.474], ["C", 0.1667, 0.6667, 0.4606], ["C", 0.3333, 0.0, 0.4606], ["C", 0.1667, 0.1667, 0.4606], ["C", 0.3333, 0.5, 0.4606], ["C", 0.5, 0.8333, 0.4606], ["C", 0.5, 0.3333, 0.4606], ["C", 0.6667, 0.6667, 0.4606], ["C", 0.8333, 0.0, 0.4606], ["C", 0.6667, 0.1667, 0.4606], ["C", 0.8333, 0.5, 0.4606], ["C", 0.0, 0.8333, 0.4606], ["C", 0.0, 0.3333, 0.4606], ["Si", 0.1667, 0.6667, 0.4206], ["Si", 0.3333, 0.0, 0.4206], ["Si", 0.1667, 0.1667, 0.4206], ["Si", 0.3333, 0.5, 0.4206], ["Si", 0.5, 0.8333, 0.4206], ["Si", 0.5, 0.3333, 0.4206], ["Si", 0.6667, 0.6667, 0.4206], ["Si", 0.8333, 0.0, 0.4206], ["Si", 0.6667, 0.1667, 0.4206], ["Si", 0.8333, 0.5, 0.4206], ["Si", 0.0, 0.8333, 0.4206], ["Si", 0.0, 0.3333, 0.4206], ["C", 1.0, 0.5, 0.4074], ["C", 0.1667, 0.8333, 0.4074], ["C", 0.0, 0.0, 0.4074], ["C", 0.1667, 0.3333, 0.4074], ["C", 0.3333, 0.6667, 0.4074], ["C", 0.3333, 0.1667, 0.4074], ["C", 0.5, 0.5, 0.4074], ["C", 0.6667, 0.8333, 0.4074], ["C", 0.5, 1.0, 0.4074], ["C", 0.6667, 0.3333, 0.4074], ["C", 0.8333, 0.6667, 0.4074], ["C", 0.8333, 0.1667, 0.4074], ["Si", 1.0, 0.5, 0.3673], ["Si", 0.1667, 0.8333, 0.3673], ["Si", 0.0, 0.0, 0.3673], ["Si", 0.1667, 0.3333, 0.3673], ["Si", 0.3333, 0.6667, 0.3673], ["Si", 0.3333, 0.1667, 0.3673], ["Si", 0.5, 0.5, 0.3673], ["Si", 0.6667, 0.8333, 0.3673], ["Si", 0.5, 1.0, 0.3673], ["Si", 0.6667, 0.3333, 0.3673], ["Si", 0.8333, 0.6667, 0.3673], ["Si", 0.8333, 0.1667, 0.3673], ["C", 0.1667, 0.6667, 0.3539], ["C", 0.3333, 0.0, 0.3539], ["C", 0.1667, 0.1667, 0.3539], ["C", 0.3333, 0.5, 0.3539], ["C", 0.5, 0.8333, 0.3539], ["C", 0.5, 0.3333, 0.3539], ["C", 0.6667, 0.6667, 0.3539], ["C", 0.8333, 0.0, 0.3539], ["C", 0.6667, 0.1667, 0.3539], ["C", 0.8333, 0.5, 0.3539], ["C", 0.0, 0.8333, 0.3539], ["C", 0.0, 0.3333, 0.3539], ["H", 0.1667, 0.6667, 0.3313], ["H", 0.3333, 0.0, 0.3313], ["H", 0.1667, 0.1667, 0.3313], ["H", 0.3333, 0.5, 0.3313], ["H", 0.5, 0.8333, 0.3313], ["H", 0.5, 0.3333, 0.3313], ["H", 0.6667, 0.6667, 0.3313], ["H", 0.8333, 0.0, 0.3313], ["H", 0.6667, 0.1667, 0.3313], ["H", 0.8333, 0.5, 0.3313], ["H", 0.0, 0.8333, 0.3313], ["H", 0.0, 0.3333, 0.3313], ["Si", 0.9969, 0.5022, 0.9984], ["Si", 0.1678, 0.8335, 0.9993], ["Si", 0.9944, 0.9988, 0.9984], ["Si", 0.1605, 0.3315, 0.9994], ["Si", 0.3327, 0.6642, 0.9987], ["Si", 0.3293, 0.1656, 0.0007], ["Si", 0.4954, 0.4962, 0.0], ["Si", 0.6633, 0.8309, 0.0004], ["Si", 0.4973, 0.9993, 0.0006], ["Si", 0.6667, 0.3297, 0.0007], ["Si", 0.8283, 0.6623, 0.999], ["Si", 0.8305, 0.1647, 0.9997], ["C", 0.1673, 0.6668, 0.0121], ["C", 0.3316, 0.0002, 0.0136], ["C", 0.1619, 0.1644, 0.0126], ["C", 0.3301, 0.4974, 0.0128], ["C", 0.4973, 0.8319, 0.0127], ["C", 0.4984, 0.3315, 0.0127], ["C", 0.6624, 0.664, 0.0129], ["C", 0.8305, 0.9982, 0.013], ["C", 0.665, 0.1636, 0.0137], ["C", 0.8303, 0.4987, 0.0133], ["C", 0.9979, 0.8324, 0.0115], ["C", 0.9957, 0.333, 0.0126], ["Si", 0.1669, 0.6665, 0.0527], ["Si", 0.3329, 0.9999, 0.0535], ["Si", 0.1653, 0.1658, 0.053], ["Si", 0.3326, 0.4997, 0.053], ["Si", 0.4992, 0.8328, 0.0531], ["Si", 0.4998, 0.3332, 0.0533], ["Si", 0.6658, 0.666, 0.0531], ["Si", 0.8332, 0.9998, 0.0532], ["Si", 0.6668, 0.1662, 0.0535], ["Si", 0.833, 0.4997, 0.0531], ["Si", 0.9997, 0.8333, 0.0525], ["Si", 0.9989, 0.3333, 0.0528], ["C", 0.1667, 0.5, 0.0666], ["C", 0.3333, 0.8333, 0.0666], ["C", 0.1667, 1.0, 0.0666], ["C", 0.3333, 0.3333, 0.0666], ["C", 0.5, 0.6667, 0.0666], ["C", 0.5, 0.1667, 0.0666], ["C", 0.6667, 0.5, 0.0666], ["C", 0.8333, 0.8333, 0.0666], ["C", 0.6667, 1.0, 0.0666], ["C", 0.8333, 0.3333, 0.0666], ["C", 0.0, 0.6667, 0.0666], ["C", 0.0, 0.1667, 0.0666], ["Si", 0.1667, 0.5, 0.1067], ["Si", 0.3333, 0.8333, 0.1067], ["Si", 0.1667, 1.0, 0.1067], ["Si", 0.3333, 0.3333, 0.1067], ["Si", 0.5, 0.6667, 0.1067], ["Si", 0.5, 0.1667, 0.1067], ["Si", 0.6667, 0.5, 0.1067], ["Si", 0.8333, 0.8333, 0.1067], ["Si", 0.6667, 1.0, 0.1067], ["Si", 0.8333, 0.3333, 0.1067], ["Si", 0.0, 0.6667, 0.1067], ["Si", 0.0, 0.1667, 0.1067], ["C", 0.1667, 0.6667, 0.1201], ["C", 0.3333, 0.0, 0.1201], ["C", 0.1667, 0.1667, 0.1201], ["C", 0.3333, 0.5, 0.1201], ["C", 0.5, 0.8333, 0.1201], ["C", 0.5, 0.3333, 0.1201], ["C", 0.6667, 0.6667, 0.1201], ["C", 0.8333, 0.0, 0.1201], ["C", 0.6667, 0.1667, 0.1201], ["C", 0.8333, 0.5, 0.1201], ["C", 0.0, 0.8333, 0.1201], ["C", 0.0, 0.3333, 0.1201], ["Si", 0.1667, 0.6667, 0.1601], ["Si", 0.3333, 0.0, 0.1601], ["Si", 0.1667, 0.1667, 0.1601], ["Si", 0.3333, 0.5, 0.1601], ["Si", 0.5, 0.8333, 0.1601], ["Si", 0.5, 0.3333, 0.1601], ["Si", 0.6667, 0.6667, 0.1601], ["Si", 0.8333, 0.0, 0.1601], ["Si", 0.6667, 0.1667, 0.1601], ["Si", 0.8333, 0.5, 0.1601], ["Si", 0.0, 0.8333, 0.1601], ["Si", 0.0, 0.3333, 0.1601], ["C", 1.0, 0.5, 0.1733], ["C", 0.1667, 0.8333, 0.1733], ["C", 0.0, 0.0, 0.1733], ["C", 0.1667, 0.3333, 0.1733], ["C", 0.3333, 0.6667, 0.1733], ["C", 0.3333, 0.1667, 0.1733], ["C", 0.5, 0.5, 0.1733], ["C", 0.6667, 0.8333, 0.1733], ["C", 0.5, 1.0, 0.1733], ["C", 0.6667, 0.3333, 0.1733], ["C", 0.8333, 0.6667, 0.1733], ["C", 0.8333, 0.1667, 0.1733], ["Si", 1.0, 0.5, 0.2134], ["Si", 0.1667, 0.8333, 0.2134], ["Si", 0.0, 0.0, 0.2134], ["Si", 0.1667, 0.3333, 0.2134], ["Si", 0.3333, 0.6667, 0.2134], ["Si", 0.3333, 0.1667, 0.2134], ["Si", 0.5, 0.5, 0.2134], ["Si", 0.6667, 0.8333, 0.2134], ["Si", 0.5, 1.0, 0.2134], ["Si", 0.6667, 0.3333, 0.2134], ["Si", 0.8333, 0.6667, 0.2134], ["Si", 0.8333, 0.1667, 0.2134], ["C", 0.1667, 0.6667, 0.2268], ["C", 0.3333, 0.0, 0.2268], ["C", 0.1667, 0.1667, 0.2268], ["C", 0.3333, 0.5, 0.2268], ["C", 0.5, 0.8333, 0.2268], ["C", 0.5, 0.3333, 0.2268], ["C", 0.6667, 0.6667, 0.2268], ["C", 0.8333, 0.0, 0.2268], ["C", 0.6667, 0.1667, 0.2268], ["C", 0.8333, 0.5, 0.2268], ["C", 0.0, 0.8333, 0.2268], ["C", 0.0, 0.3333, 0.2268], ["H", 0.1667, 0.6667, 0.2495], ["H", 0.3333, 0.0, 0.2495], ["H", 0.1667, 0.1667, 0.2495], ["H", 0.3333, 0.5, 0.2495], ["H", 0.5, 0.8333, 0.2495], ["H", 0.5, 0.3333, 0.2495], ["H", 0.6667, 0.6667, 0.2495], ["H", 0.8333, 0.0, 0.2495], ["H", 0.6667, 0.1667, 0.2495], ["H", 0.8333, 0.5, 0.2495], ["H", 0.0, 0.8333, 0.2495], ["H", 0.0, 0.3333, 0.2495], ["Ti", 0.6482, 0.162, 0.9403], ["Ti", 0.8786, 0.3997, 0.8239], ["O", 0.6638, 0.3288, 0.6159], ["O", 0.8053, 0.2461, 0.6773], ["Ti", 0.9481, 0.7588, 0.8263], ["O", 0.4991, 0.5177, 0.6155], ["O", 0.0727, 0.8985, 0.7239], ["O", 0.1962, 0.4925, 0.6675], ["Ca", 0.0248, 0.3863, 0.9344], ["Ca", 0.1611, 0.6644, 0.6448], ["Ti", 0.5844, 0.8734, 0.8333], ["O", 0.2725, 0.7422, 0.7112], ["Ti", 0.2037, 0.6008, 0.7407], ["Ca", 0.5984, 0.4361, 0.8239], ["Ca", 0.9086, 0.1892, 0.7222], ["O", 0.3843, 0.0962, 0.7642], ["O", 0.902, 0.838, 0.8555], ["O", 0.6122, 0.581, 0.858], ["Ti", 0.2309, 0.3993, 0.6984], ["O", 0.9614, 0.1814, 0.8999], ["O", 0.6732, 0.537, 0.6637], ["O", 0.665, 0.8323, 0.965], ["O", 0.8233, 0.6255, 0.9012], ["O", 0.7843, 0.2928, 0.9136], ["Ca", 0.378, 0.0148, 0.6429], ["O", 0.1321, 0.8222, 0.8183], ["O", 0.4929, 0.1425, 0.921], ["O", 0.5633, 0.6304, 0.9117], ["O", 0.1957, 0.0018, 0.9179], ["O", 0.4941, 0.0092, 0.9655], ["Ti", 0.7946, 0.9669, 0.9413], ["O", 0.4334, 0.3987, 0.7886], ["Ca", 0.3726, 0.5027, 0.8706], ["O", 0.0012, 0.5028, 0.6169], ["O", 0.9115, 0.8181, 0.791], ["O", 0.9111, 0.0964, 0.8067], ["O", 0.8394, 0.1716, 0.6158], ["O", 0.4885, 0.4871, 0.9642], ["O", 0.9951, 0.5128, 0.9646], ["Ca", 0.4819, 0.7706, 0.6973], ["O", 0.9835, 0.6438, 0.6809], ["Ti", 0.1163, 0.7733, 0.7042], ["Ca", 0.1503, 0.3124, 0.8051], ["Ca", 0.264, 0.7117, 0.8148], ["O", 0.3146, 0.6459, 0.7718], ["O", 0.8513, 0.5596, 0.8303], ["O", 0.5517, 0.9886, 0.6824], ["Ti", 0.3428, 0.5166, 0.6393], ["O", 0.5162, 0.9888, 0.6148], ["O", 0.3279, 0.6524, 0.6159], ["Ti", 0.4191, 0.5729, 0.9389], ["Ti", 0.7919, 0.1582, 0.8879], ["O", 0.8367, 0.2859, 0.8547], ["O", 0.6939, 0.5884, 0.7385], ["Ca", 0.9866, 0.8021, 0.9348], ["O", 0.0579, 0.4682, 0.8113], ["O", 0.7175, 0.9933, 0.8612], ["O", 0.3476, 0.3765, 0.6704], ["Ca", 0.2364, 0.1119, 0.6988], ["Ti", 0.6353, 0.172, 0.6957], ["Ca", 0.01, 0.8633, 0.6425], ["Ca", 0.8172, 0.4751, 0.7526], ["O", 0.3215, 0.1614, 0.9652], ["O", 0.4988, 0.9509, 0.8138], ["O", 0.0821, 0.2041, 0.6926], ["O", 0.833, 0.8782, 0.9128], ["O", 0.2039, 0.91, 0.6754], ["Ti", 0.3384, 0.2387, 0.7643], ["Ca", 0.1685, 0.1928, 0.9322], ["O", 0.3352, 0.2975, 0.7281], ["O", 0.5081, 0.2278, 0.683], ["O", 0.1852, 0.8526, 0.9645], ["O", 0.8255, 0.6738, 0.6175], ["O", 0.7348, 0.3344, 0.7957], ["O", 0.2031, 0.3601, 0.6153], ["Ca", 0.5136, 0.6125, 0.7654], ["O", 0.1558, 0.1373, 0.7753], ["O", 0.0599, 0.649, 0.746], ["O", 0.0056, 0.0282, 0.617], ["O", 0.8178, 0.6561, 0.9649], ["Ca", 0.023, 0.2271, 0.6438], ["O", 0.8181, 0.1508, 0.9641], ["Ti", 0.7373, 0.7082, 0.8855], ["O", 0.3834, 0.5613, 0.7199], ["Ca", 0.6737, 0.4808, 0.936], ["O", 0.9766, 0.0002, 0.9627], ["O", 0.805, 0.9618, 0.7471], ["O", 0.6659, 0.3132, 0.9659], ["Ca", 0.9943, 0.0898, 0.8563], ["O", 0.2075, 0.2966, 0.8477], ["Ca", 0.5403, 0.4543, 0.7033], ["Ti", 0.8331, 0.9397, 0.7853], ["O", 0.1002, 0.4096, 0.7294], ["O", 0.2742, 0.4495, 0.9161], ["Ca", 0.1417, 0.91, 0.7714], ["O", 0.426, 0.7119, 0.8454], ["O", 0.6789, 0.0214, 0.9189], ["O", 0.1521, 0.3272, 0.9652], ["O", 0.652, 0.8137, 0.8], ["Ca", 0.4942, 0.3366, 0.6402], ["Ca", 0.8352, 0.804, 0.7167], ["Ca", 0.8256, 0.449, 0.6485], ["O", 0.3499, 0.6596, 0.9636], ["Ca", 0.5901, 0.1096, 0.7773], ["O", 0.6744, 0.8199, 0.6147], ["Ca", 0.6844, 0.993, 0.6422], ["Ti", 0.6805, 0.6895, 0.6439], ["O", 0.7964, 0.8382, 0.6686], ["Ti", 0.3266, 0.0212, 0.943], ["O", 0.3299, 0.155, 0.6161], ["O", 0.5024, 0.669, 0.6592], ["O", 0.7037, 0.2201, 0.7332], ["O", 0.1761, 0.8377, 0.6166]]}, "definitions": "The barrier for holes is the channel's valence edge less the insulator's, and that for electrons is the insulator's conduction edge less the channel's. By our own rule, the glass's valence edge passes over one filled level for every 20 anions, which in oxides usually puts it 0.2 to 0.7 eV under the highest, and with nitrogen can put it further. Its conduction edge passes over up to as many empty levels that are spread over fewer than ten atoms.", "run_times": ["r²SCAN and HSE06 on the channel's crystal (8 atoms): 8 s on 16 vCPUs (Intel Xeon).", "melt, quench and vibrations of the glass with PET-MAD, 6 runs (108 atoms): 1,828 to 1,943 s each on 4 vCPUs (AMD EPYC).", "r²SCAN relaxation of the glass in the DFT code, 6 runs (108 atoms): 170 to 753 s each on 16 vCPUs (AMD EPYC, Intel Xeon).", "levels of the glass in the DFT code, once with HSE06 and twice with dielectric-dependent PBE0, 6 runs (108 atoms): 351 to 775 s each on 16 vCPUs (AMD EPYC, Intel Xeon).", "melt and quench of the insulator on the channel with PET-MAD, 10 runs (281 atoms): 707 to 1,510 s each on 16 vCPUs (AMD EPYC, Intel Xeon).", "r²SCAN relaxation of the stack in the DFT code, 10 runs (377 atoms): 262 to 895 s each on 16 vCPUs (AMD EPYC, Intel Xeon)."]}